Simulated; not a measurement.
{"formula": "Mn5O8", "space_group": "C2/m", "property": "lattice thermal conductivity", "of": {"temperature_K": 600}, "method": {"name": "the phonons' Boltzmann equation with three-phonon, four-phonon and isotope scattering but none by spins, and wave-like tunnelling between branches, on forces from r²SCAN+U", "program": "The DFT code, phono3py 4.13 and FourPhonon 1.3, with our own scripts for the force constants", "known_error": "In our test of r²SCAN near 300 K on 44 crystals that are bonded in three dimensions, it lay typically 13% above single crystals' measured values and 50% above polycrystals', and one in ten was off by a factor of 2. None of those was a metal or a magnet, or held hydrogen."}, "notes": ["The conductivity is a mean over directions, for the perfect lattice as it is at 0 K, whether or not that survives to this temperature.", "The force constants were fitted to the forces in 54 randomly displaced supercells, with Born charges found by perturbation theory with PBEsol+U, on the crystal as relaxed in that, with a U of 3.9 eV on Mn.", "The forces are those of the antiferromagnetic state that was calculated, at 0 K. Heat that the spins carry is left out, and so is their scattering of phonons. That scattering would lower the lattice's part, above all where the spins are disordered. In our test at 300 K, MnF₂, MnO and MnTe, and NiO and Fe₂O₃ with a U, came out at 0.7 to 1.4 times their measured conductivities, but Cr₂O₃ at 3.4 times.", "The strongest bonds set the cubic forces' share, which says little of a loosely held atom.", "The carriers' medians are weighted by the heat that each mode carries, and that of the free path needn't be the product of the other two. These medians follow whichever modes still carry the heat, so more scattering can raise them.", "Branches are counted from the lowest at each wavevector.", "The phonons' mesh has 630 wavevectors, and a listed mode's share of the heat is that of all its equivalent wavevectors together. The modes nearest Γ also stand for the longer waves that the mesh misses, so their shares, and those of the lowest frequencies, depend on the mesh.", "Tunnelling between branches is in the conductivity, and is left out of the shares of the heat and of the medians.", "The grains' walls are taken to scatter every phonon. The values by axis within one grain have the bulk crystal's tunnelling.", "An element's sites are numbered in the order in which the structure lists them.", "The heat capacity and the diffusivity too are the vibrations' alone.", "Wavevectors q are in the reciprocal axes of the conventional cell.", "The remaining notes are on the crystal's structure and ground state.", "In our tests on oxides, the gap in r²SCAN with a U missed measured ones by 0.5 eV on average, and was about as often too wide as too narrow.", "r²SCAN+U can choose the wrong magnetic order, or give one to a crystal that really has none."], "values": {"conductivity_W_per_m_K": 6.5, "conductivity_by_axis_W_per_m_K": {"a": 5.1, "b": 7.2, "c": 7.6}, "principal_conductivities_W_per_m_K": [4.5, 7.2, 7.7], "isotopically_pure_conductivity_W_per_m_K": 6.5, "conductivity_in_100_nm_grains_W_per_m_K": 4.9, "conductivity_by_axis_within_one_100_nm_grain_W_per_m_K": {"a": 3.8, "b": 5.5, "c": 5.8}, "frequency_below_which_heat_is_carried_in_100_nm_grains_cm-1": {"50%": 101, "90%": 344}, "percent_of_heat_by_the_lowest_three_branches_in_100_nm_grains": 74, "lattice_thermal_diffusivity_mm2_per_s": 1.8, "isochoric_heat_capacity_MJ_per_m3_K": 3.61, "heat_carriers": {"median_free_path_nm": 21, "median_speed_km_per_s": 4.1, "median_lifetime_ps": 4.8, "percent_of_heat_capacity_that_carries_half_the_heat": 0.82}, "frequency_below_which_heat_is_carried_cm-1": {"50%": 87, "90%": 272}, "percent_of_heat_by_frequency_cm-1": {"0 to 50": 17, "50 to 100": 42, "100 to 150": 21, "150 to 200": 4, "200 to 250": 4, "250 to 300": 3, "300 to 350": 1, "350 to 400": 2, "400 to 450": 1, "over 450": 5}, "percent_of_heat_by_branch": {"1": 18, "2": 35, "3": 27, "4": 1, "5": 1, "6": 1, "7 to 39": 16}, "modes_that_carry_the_most_heat": [{"branch": 3, "at": "q = (0, 1/7, 0)", "equivalent_wavevectors": 2, "frequency_cm-1": 65, "speed_km_per_s": 7.5, "lifetime_ps": 20, "percent_of_heat": 3.7}, {"branch": 3, "at": "q = (1/5, 0, 0)", "equivalent_wavevectors": 2, "frequency_cm-1": 49, "speed_km_per_s": 7.1, "lifetime_ps": 24, "percent_of_heat": 3.0}, {"branch": 2, "at": "q = (1/5, 0, −1/9)", "equivalent_wavevectors": 2, "frequency_cm-1": 33, "speed_km_per_s": 4.1, "lifetime_ps": 53, "percent_of_heat": 2.6}, {"branch": 3, "at": "q = (0, 0, 1/9)", "equivalent_wavevectors": 2, "frequency_cm-1": 59, "speed_km_per_s": 7.5, "lifetime_ps": 15, "percent_of_heat": 2.5}, {"branch": 2, "at": "q = (1/5, 1/7, 0)", "equivalent_wavevectors": 4, "frequency_cm-1": 46, "speed_km_per_s": 4.8, "lifetime_ps": 18, "percent_of_heat": 2.2}, {"branch": 3, "at": "q = (1/5, 1/7, −1/9)", "equivalent_wavevectors": 4, "frequency_cm-1": 88, "speed_km_per_s": 7.2, "lifetime_ps": 8.3, "percent_of_heat": 2.2}, {"branch": 2, "at": "q = (0, 1/7, 1/9)", "equivalent_wavevectors": 4, "frequency_cm-1": 50, "speed_km_per_s": 4.2, "lifetime_ps": 22, "percent_of_heat": 2.1}, {"branch": 3, "at": "q = (0, 1/7, 1/9)", "equivalent_wavevectors": 4, "frequency_cm-1": 87, "speed_km_per_s": 7.1, "lifetime_ps": 7.2, "percent_of_heat": 1.9}], "heat_capacity_weighted_anharmonic_linewidth_percent_of_frequency": 2.3, "cubic_forces_at_classical_thermal_displacements_percent_of_harmonic": 19, "four_phonon_percent_of_heat_carrying_phonons_scattering": 10, "tunnelling_percent_of_conductivity": 8}, "structure": {"cell": {"a": 10.358, "b": 5.731, "c": 4.876, "beta": 109.28}, "sites": [["Mn", "2a", 0, 0, 0], ["Mn", "4h", 0, 0.2595, 0.5], ["Mn", "4i", 0.2809, 0, 0.8439], ["O", "4i", 0.1026, 0, 0.4073], ["O", "4i", 0.3944, 0, 0.5643], ["O", "8j", 0.1097, 0.2252, 0.8942]], "relaxed_in": "r²SCAN+U (U = 1.7 eV on Mn)", "starting_structure": "a measured one from the Crystallography Open Database"}, "ground_state": {"method": "r²SCAN+U", "program": "dft", "energy_above_hull_meV_per_atom": 0, "magnetic_order": "antiferromagnetic", "kind_of_order_is_decided_in_this_method": false}, "notes_on_the_results": {"notes": ["The direction of the lowest principal value lies 7° from the normal to b and c.", "The conductivity would be 10% higher without four-phonon scattering, and 1% lower in the relaxation-time approximation.", "Our own correction for the longest sound waves, which phono3py's mesh samples poorly, gives 13% of the conductivity.", "Tunnelling isn't calculated again for the mean values without four-phonon scattering, with one isotope of each element and in grains, but is held at 0.55 W/(m K).", "By the fitted force constants, the lowest optical mode at Γ is 174 cm⁻¹, with 98% of its kinetic energy on Mn (97% on Mn3); and the lowest mode of the waves that double the cell, at the zone-boundary point q = (1, 0, 0), is 61 cm⁻¹, moving the atoms mostly along c, with 63% of its kinetic energy on Mn (35% on Mn2 and 15% on Mn1) and 37% on O (17% on O3 and 10% on O1).", "A separate calculation of its harmonic spectrum, by frozen waves, found no imaginary mode at its own wavevectors."]}, "run_times": {"this_property": ["Drawing of randomly displaced supercells: 3 s on 4 vCPUs (AMD EPYC).", "r²SCAN+U single point, 58 runs (spin-polarised): from 47 s (78 atoms, 12 k-points) to 3.1 min (130 atoms, 2×2×2 k-mesh) on 16 vCPUs (AMD EPYC), summing to 80 min.", "PBEsol+U single point (26 atoms, 36 k-points, spin-polarised): 16 s on 4 vCPUs (AMD EPYC).", "PBEsol+U single point (26 atoms, 144 k-points, spin-polarised): 15 s on 16 vCPUs (AMD EPYC).", "PBEsol+U relaxation (26 atoms, 36 k-points, spin-polarised, 6 steps): 13 s on 16 vCPUs (AMD EPYC).", "PBEsol+U single point with band energies, 3 runs (26 atoms, 144 k-points, spin-polarised): from 21 s (bands at 10 k-points) to 27 s (bands at 103 k-points) on 16 vCPUs (AMD EPYC), summing to 73 s.", "PBEsol+U DFPT permittivity and Born charges with their ground state (26 atoms, 96 k-points, 384-point k-mesh for the field's response in a reduced basis, spin-polarised): 7.8 min on 32 vCPUs (AMD EPYC).", "phono3py and FourPhonon, phonon Boltzmann transport with three-phonon scattering and randomly sampled four-phonon processes, after a fit of force constants to given forces (13 atoms, 630 three-phonon q-points): 5.4 min on 16 vCPUs (Intel Xeon).", "Together these used 28 vCPU-hours."]}}